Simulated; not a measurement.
{"material": "HfO2 with La on 6.25% of the cation sites and compensating vacancies on 1.56% of the O sites, as a (001) film at +1% biaxial strain", "series": ["Fluorite oxides with 2 La on cation sites and 1 anion vacancy, in a cell of 32 formula units, as a (001) film at +1% strain: the host changes", "HfO2 with 2 X on cation sites and 1 anion vacancy, in a cell of 32 formula units, as a (001) film at +1% strain: the element X changes", "HfO2 with 2 La on cation sites and 1 anion vacancy, in a cell of 32 formula units, as a (001) film: the strain changes"], "method": "Plane-wave PAW DFT in our DFT code, with static nuclei, in a neutral periodic cell of 32 formula units, Hf30La2O63. Structures were searched with the learned potential PET-MAD, which also proposed the steps, and relaxed on r²SCAN+rVV10's forces at the k-point (¼, ¼, ¼). Values in r²SCAN, PBEsol and LDA are each relaxed again in that functional, on its own lattice, and HSE06's are single points on the r²SCAN+rVV10 structures. Energies, gaps and charges are taken on four k-points that include Γ, after a search for lower electronic states, which also tries spin in the main method, and in the others if the gap is narrow. A gap is between the last filled and the first empty level there, a defect's included. The smooth cutoff is centred at 570 eV, or 510 eV in HSE06. The film is a bulk cell with no surfaces, whose plane is held at this strain from the same composition's stress-free polar phase (positive is tensile). It can stretch and shear out of that plane. The polar phase's long axis is a, its polar and spacer layers alternate along b, and its polar axis is c. Space groups are those of the pure oxides. The starting state was tested for a plateau by relaxing its atoms further, towards 0.001 eV/Å, and then its cell if they moved, and any fall of over 0.5 meV per formula unit was kept. The reversed states and any minimum on a route weren't tested so. The cations are in one fixed quasi-random arrangement. Coordinations are Hoppe's effective ones, with their weighted bond lengths. The dopants' and vacancies' sites aren't searched again in the reversed state, so it can differ in energy. Uniform reversal is a climbing elastic band on which the rows of anions along c are held in step, as is the ions' net shift along a and b. The atoms are otherwise free. A barrier is its top over the starting state. That top wasn't tested for a second unstable direction, so a lower way may lie beside it. The polarisation is half the charge that a reversal moves along c, by Berry phases. Those phases, and the images' and the reversed state's energies, are at (¼, ¼, ¼). The steepest slope is the field along c at which the band's own path would run downhill throughout. Nothing is relaxed in a field, so it only estimates the intrinsic coercive field. Real films switch by nuclei and moving walls, at lower fields. The free path holds no atoms, and its barrier depends on the cell's size. It was searched with PET-MAD, on which its way between the saddles rests. The other methods have only the saddle that is highest in the main one.", "known_errors": ["The checks against measurements give mean differences, for r²SCAN+rVV10 unless another method is named. Our marks were set beforehand. A value's is in brackets, and changes between compositions or stresses have to be within 50% of their size, with 80% going the right way.", "The polarisation by the tetragonal route, against spontaneous ones inferred from Y-doped HfO2 films: 12% off on 3 values (mark 20%). This met our marks.", "That polarisation, against √3 times the remanent one of (111) HfO2 films with Ce, Y or Zr: 2.1 times as large on 5 values (mark 20%); the changes are 46% off; 2 of 2 go the right way. This missed our marks. A remanent value counts only the part of a film that is polar and switches.", "The steepest slope of a uniform reversal's energy against its polarisation, on the route where it's least, against the coercive fields along c of (111) HfO2 films with Ce, Y or Zr: 7.7 times as large on 5 values (mark 50%). This missed our marks. Films switch by nuclei and moving walls.", "Barriers have no measured values. Other dopants weren't checked, nor the effects of vacancies or strain.", "VASP's r²SCAN+rVV10 differs by 4% on 22 barriers (of 74 meV per formula unit on average).", "In undoped crystals, on 24 barriers (of 106 meV per formula unit on average), the differences from the RPA are 5% for r²SCAN+rVV10, 7% for r²SCAN, 5% for PBEsol, 9% for LDA and 12% for HSE06.", "The free path is searched twice, the second time harder, and the lower sound one is kept. ", "Our DFT code warns that the Berry phases' mesh is coarse, but 2×2×4 k-points changed 15 polarisations by 0.3% at most.", "Another quasi-random arrangement of the dopants changed 48 uniform barriers by 11% on average, and 37 meV per formula unit at most."], "starting_state": {"r²SCAN+rVV10": {"a_b_c_A": [5.316, 5.094, 5.06], "angles_deg": [89.8, 89.9, 90.0], "volume_per_cation_site_A3": 34.26, "by_element": {"La": {"coordination": 6.5, "bond_A": 2.396, "bader_charge_e": 2.14}, "Hf": {"coordination": 6.6, "bond_A": 2.135, "bader_charge_e": 2.73}, "O": {"coordination": 3.3, "bond_A": 2.141, "bader_charge_e": -1.37}}, "mean_anion_shifts_from_fluorite_A": {"tetragonal_along_a": 0.359, "polar_along_c": 0.266, "antipolar_along_c": 0.271}, "mean_stress_in_the_plane_GPa": 4.2}, "gap_eV": {"r²SCAN+rVV10": 3.95, "HSE06": 5.02}}, "uniform_reversal": {"by the tetragonal structure": {"motion": "The threefold oxygens go back through their fluorite sites, and the same layers end polar.", "barrier_meV_per_formula_unit": {"r²SCAN+rVV10": 82.7, "PBEsol": 75.2, "LDA": 75.5, "HSE06": 77.8}, "polarisation_uC_per_cm2": {"r²SCAN+rVV10": 44.4, "r²SCAN": 42.2, "PBEsol": 44.7, "LDA": 47.5}, "steepest_slope_as_a_field_there_and_back_MV_per_cm": {"r²SCAN+rVV10": [13.0, 10.0], "PBEsol": [12.4, 9.6], "LDA": [12.8, 9.5]}, "reversed_state's_energy_meV_per_formula_unit": {"r²SCAN+rVV10": 44.1, "r²SCAN": 42.3, "PBEsol": 38.1, "LDA": 40.0}, "no_field": "In r²SCAN the band takes another way, or is too irregular for one.", "r²SCAN+rVV10": {"tetragonal_minimum": "none, so the band may pass by other structures", "anions'_mean_travel_against_the_cations_A": 0.506, "effective_charge_of_an_anion_over_that_travel_e": -1.9, "images": {"charge_switched_uC_per_cm2": [0.0, 6.0, 12.6, 20.1, 28.6, 38.1, 46.8, 52.7, 57.6, 68.2, 76.2, 82.7, 88.7], "energy_meV_per_formula_unit": [0.0, 6.8, 23.4, 43.3, 59.0, 68.0, 74.8, 80.9, 82.5, 77.3, 63.3, 49.9, 44.1], "largest_force_left_eV_per_A": 0.04}}, "top": {"r²SCAN+rVV10": {"a_b_c_A": [5.316, 5.094, 5.067], "angles_deg": [91.0, 90.0, 90.0], "volume_per_cation_site_A3": 34.3, "by_element": {"La": {"coordination": 7.0, "bond_A": 2.389, "bader_charge_e": 2.14}, "Hf": {"coordination": 6.1, "bond_A": 2.126, "bader_charge_e": 2.73}, "O": {"coordination": 3.1, "bond_A": 2.135, "bader_charge_e": -1.37}}, "mean_anion_shifts_from_fluorite_A": {"tetragonal_along_a": 0.302, "polar_along_c": -0.06, "antipolar_along_c": -0.047}, "mean_stress_in_the_plane_GPa": 3.4}, "gap_eV": {"r²SCAN+rVV10": 4.02, "HSE06": 5.11}}}, "with the layers changing roles": {"motion": "The spacer layers turn polar as the polar ones turn into spacers. Halfway is the Pbcn structure, or the tetragonal one where the antipolar shift vanishes.", "no_band_to_a_reversed_state": "In r²SCAN+rVV10 the reversed state distorted past our own limits for counting it as that phase, or changed its variant. It ended 0.27 Å rms from the pure polar phase, with 3 atoms over 0.7 Å from its sites, and 27% of the way to the monoclinic phase."}, "across the cation planes": {"motion": "The threefold oxygens go on through a plane of cations, by the Pbcm structure. That moves charge the opposite way to the other two routes.", "barrier_meV_per_formula_unit": {"r²SCAN+rVV10": 157.9, "r²SCAN": 172.1, "PBEsol": 157.6, "LDA": 151.8, "HSE06": 186.5}, "polarisation_uC_per_cm2": {"r²SCAN+rVV10": 67.6, "r²SCAN": 69.4, "PBEsol": 67.6, "LDA": 66.7}, "steepest_slope_as_a_field_there_and_back_MV_per_cm": {"r²SCAN+rVV10": [17.3, 17.1], "r²SCAN": [18.2, 18.1], "PBEsol": [17.5, 17.5], "LDA": [17.7, 17.5]}, "reversed_state's_energy_meV_per_formula_unit": {"r²SCAN+rVV10": 6.4, "r²SCAN": 6.9, "PBEsol": 5.7, "LDA": 5.3}, "r²SCAN+rVV10": {"anions'_mean_travel_against_the_cations_A": 0.709, "effective_charge_of_an_anion_over_that_travel_e": -2.07, "images": {"charge_switched_uC_per_cm2": [0.0, 7.7, 17.8, 31.6, 48.7, 68.1, 86.7, 103.5, 117.3, 127.8, 135.3], "energy_meV_per_formula_unit": [0.0, 10.1, 45.3, 92.3, 138.5, 157.9, 140.3, 96.9, 47.8, 15.5, 6.4], "largest_force_left_eV_per_A": 0.05}}, "top": {"r²SCAN+rVV10": {"a_b_c_A": [5.316, 5.094, 4.943], "angles_deg": [90.8, 89.9, 90.0], "volume_per_cation_site_A3": 33.46, "by_element": {"La": {"coordination": 6.7, "bond_A": 2.424, "bader_charge_e": 2.14}, "Hf": {"coordination": 6.3, "bond_A": 2.129, "bader_charge_e": 2.71}, "O": {"coordination": 3.1, "bond_A": 2.126, "bader_charge_e": -1.36}}, "mean_anion_shifts_from_fluorite_A": {"tetragonal_along_a": 0.352, "polar_along_c": 0.61, "antipolar_along_c": 0.609}, "mean_stress_in_the_plane_GPa": 4.9}, "gap_eV": {"r²SCAN+rVV10": 3.87, "HSE06": 4.94}}}}, "easiest_uniform_route": {"r²SCAN+rVV10": "by the tetragonal structure", "PBEsol": "by the tetragonal structure", "LDA": "by the tetragonal structure", "HSE06": "by the tetragonal structure"}, "lowest_free_path_found": {"search": "PET-MAD relaxed 8 paths, towards 2 reversed states. The one that was kept, by its r²SCAN+rVV10 top, began as the route across the cation planes, taken by single rows of oxygen. It has 10 high summits in PET-MAD, of which r²SCAN+rVV10 refined 1.", "barrier_meV_per_formula_unit": {"r²SCAN+rVV10": 36.2, "r²SCAN": 35.1, "PBEsol": 32.6, "LDA": 34.5, "HSE06": 35.9}, "PET-MAD": {"deepest_well_on_the_way_under_both_polar_states_meV_per_formula_unit": 27}, "r²SCAN+rVV10": {"barrier_eV_per_cell": 1.16, "barrier_over_the_lowest_uniform_one": 0.44, "rows_of_oxygen_at_the_top": {"under a fifth of the way": 0, "on their way": 3, "over four fifths of the way": 5}}, "top": {"r²SCAN+rVV10": {"a_b_c_A": [5.316, 5.094, 5.082], "angles_deg": [92.9, 90.5, 90.0], "volume_per_cation_site_A3": 34.36, "by_element": {"La": {"coordination": 6.6, "bond_A": 2.402, "bader_charge_e": 2.15}, "Hf": {"coordination": 6.6, "bond_A": 2.134, "bader_charge_e": 2.72}, "O": {"coordination": 3.3, "bond_A": 2.139, "bader_charge_e": -1.36}}, "mean_anion_shifts_from_fluorite_A": {"tetragonal_along_a": 0.263, "polar_along_c": 0.867, "antipolar_along_c": 0.858}, "mean_stress_in_the_plane_GPa": 4.4}, "gap_eV": {"r²SCAN+rVV10": 4.39, "HSE06": 5.47}}}, "changes": {"from": "HfO2 with La on 6.25% of the cation sites and compensating vacancies on 1.56% of the O sites, as a (001) film at 0% biaxial strain", "the barrier to uniform reversal by the tetragonal structure, in meV per formula unit": {"r²SCAN+rVV10": 11.0, "PBEsol": 11.2, "LDA": 7.3, "HSE06": 14.5, "methods_agree_on_the_sign": "yes among these, but there is no value in r²SCAN"}, "the barrier to uniform reversal across the cation planes, in meV per formula unit": {"r²SCAN+rVV10": 2.5, "r²SCAN": 5.2, "PBEsol": 2.3, "LDA": -1.1, "HSE06": 5.7, "methods_agree_on_the_sign": "too close to tell"}, "the barrier on the lowest free path found, in meV per formula unit": {"r²SCAN+rVV10": -2.0, "LDA": -4.2, "methods_agree_on_the_sign": "too close to tell among these, but there is no value in r²SCAN and PBEsol", "note": "The other case's record lists a doubt on this. The two paths lead to different reversed states, by different routes, which the methods can rank differently."}, "the polarisation that reverses by the tetragonal structure, in μC/cm²": {"r²SCAN+rVV10": -3.2, "r²SCAN": -3.5, "PBEsol": -3.1, "LDA": -2.4, "methods_agree_on_the_sign": "yes"}, "the polarisation that reverses across the cation planes, in μC/cm²": {"r²SCAN+rVV10": 1.1, "r²SCAN": 1.5, "PBEsol": 0.9, "LDA": 0.4, "methods_agree_on_the_sign": "yes"}}, "r²SCAN+rVV10_structure_at_the_top_by_the_tetragonal_structure": {"cell_A": [[10.632, 0.0, 0.0], [0.0, 10.188, 0.0], [-0.005, -0.182, 10.133]], "fractional_positions": {"La": "0.9907 0.9998 0.0223; 0.2552 0.4972 0.2673", "Hf": "0.9970 0.9982 0.5238; 0.0070 0.2450 0.2783; 0.9979 0.2553 0.7718; 0.9939 0.5048 0.0238; 0.0007 0.4955 0.5215; 0.0098 0.7454 0.2737; 0.0032 0.7431 0.7717; 0.2487 0.9988 0.2786; 0.2515 0.9962 0.7691; 0.2344 0.2354 0.0091; 0.2450 0.2430 0.5279; 0.2499 0.5014 0.7771; 0.2490 0.7584 0.0236; 0.2456 0.7419 0.5261; 0.4924 0.0103 0.0201; 0.4956 0.0045 0.5219; 0.5154 0.2444 0.2769; 0.4980 0.2581 0.7714; 0.5119 0.5171 0.0085; 0.5004 0.5051 0.5211; 0.5124 0.7487 0.2740; 0.4963 0.7586 0.7655; 0.7552 0.0059 0.2758; 0.7513 0.0012 0.7638; 0.7379 0.2514 0.0224; 0.7474 0.2482 0.5240; 0.7559 0.5075 0.2705; 0.7565 0.5043 0.7701; 0.7379 0.7620 0.0120; 0.7476 0.7450 0.5189", "O": "0.1515 0.1290 0.1553; 0.1002 0.1124 0.3958; 0.1528 0.1129 0.6418; 0.1095 0.1354 0.8875; 0.0922 0.3663 0.1369; 0.1468 0.3572 0.4034; 0.0942 0.3691 0.6452; 0.1551 0.3766 0.8940; 0.1450 0.6281 0.1321; 0.1024 0.6229 0.4038; 0.1535 0.6174 0.6487; 0.0949 0.6188 0.8911; 0.1104 0.8654 0.1528; 0.1669 0.8653 0.3946; 0.0904 0.8629 0.6362; 0.1537 0.8650 0.8818; 0.3941 0.1734 0.1359; 0.3529 0.1317 0.3985; 0.4014 0.1262 0.6508; 0.3465 0.1200 0.8948; 0.4184 0.3813 0.3819; 0.3447 0.3775 0.6400; 0.3997 0.3800 0.9038; 0.4063 0.6358 0.1351; 0.3676 0.6450 0.4017; 0.4030 0.6248 0.6473; 0.3490 0.6307 0.8924; 0.3413 0.9083 0.1255; 0.4171 0.8945 0.3742; 0.3467 0.8766 0.6363; 0.4008 0.8812 0.8864; 0.6423 0.1204 0.1467; 0.6067 0.1133 0.3978; 0.6491 0.1248 0.6460; 0.5892 0.1445 0.9018; 0.5729 0.3768 0.1377; 0.6670 0.3604 0.3805; 0.5940 0.3701 0.6363; 0.6517 0.3898 0.8917; 0.6550 0.6255 0.1411; 0.6078 0.6146 0.3936; 0.6535 0.6207 0.6433; 0.6010 0.6432 0.8905; 0.5826 0.8673 0.1288; 0.6648 0.8591 0.3782; 0.5932 0.8700 0.6327; 0.6433 0.8934 0.8893; 0.8806 0.1502 0.1548; 0.8534 0.1296 0.4015; 0.9036 0.1299 0.6457; 0.8370 0.1367 0.8872; 0.8309 0.3961 0.1254; 0.9085 0.3863 0.3825; 0.8469 0.3799 0.6385; 0.9047 0.3827 0.8865; 0.9043 0.6322 0.1484; 0.8549 0.6329 0.3932; 0.9020 0.6285 0.6415; 0.8466 0.6250 0.8982; 0.8307 0.8808 0.1389; 0.9165 0.8886 0.3757; 0.8389 0.8898 0.6200; 0.8826 0.8663 0.8696"}}, "notes_on_the_results": {"doubts": ["In r²SCAN the band by the tetragonal structure settled on another way than in r²SCAN+rVV10, so its top (80.2 meV per formula unit) isn't counted as this route's barrier."]}, "run_times": ["tighter r²SCAN+rVV10 relaxations of the phases in our DFT code, 5 runs (95 atoms): 66 to 163 s each on 8 vCPUs (AMD EPYC 9755, Intel Xeon).", "one route's r²SCAN+rVV10 relaxations and elastic bands in our DFT code, with starts and steps from PET-MAD, 3 runs (95 atoms): 498 to 1,434 s each on 8 vCPUs (AMD EPYC 9755, Intel Xeon 6975P-C, Intel Xeon Platinum 8488C).", "a search for paths with PET-MAD, and its r²SCAN+rVV10 saddles in our DFT code, 2 runs (95 atoms): 1,125 to 1,625 s each on 16 vCPUs (AMD EPYC 9755, Intel Xeon 6975P-C).", "r²SCAN+rVV10 single points in our DFT code, with a search for lower electronic states and Bader charges (95 atoms): 2,411 s on 8 vCPUs (AMD EPYC 9755).", "the phases, bands and saddle relaxed again in r²SCAN, in our DFT code, with steps from PET-MAD (95 atoms): 3,829 s on 8 vCPUs (AMD EPYC 9755).", "tighter r²SCAN relaxations of the phases in our DFT code (95 atoms): 294 s on 8 vCPUs (AMD EPYC 9755).", "r²SCAN single points in our DFT code, with a search for lower electronic states (95 atoms): 926 s on 8 vCPUs (AMD EPYC 9755).", "the phases, bands and saddle relaxed again in PBEsol, in our DFT code, with steps from PET-MAD (95 atoms): 1,071 s on 8 vCPUs (AMD EPYC 9755).", "tighter PBEsol relaxations of the phases in our DFT code (95 atoms): 183 s on 8 vCPUs (AMD EPYC 9755).", "PBEsol single points in our DFT code, with a search for lower electronic states (95 atoms): 181 s on 8 vCPUs (AMD EPYC 9755).", "the phases, bands and saddle relaxed again in LDA, in our DFT code, with steps from PET-MAD (95 atoms): 3,480 s on 8 vCPUs (Intel Xeon Platinum 8259CL).", "tighter LDA relaxations of the phases in our DFT code (95 atoms): 277 s on 8 vCPUs (AMD EPYC 9755).", "LDA single points in our DFT code, with a search for lower electronic states (95 atoms): 211 s on 8 vCPUs (AMD EPYC 9755).", "HSE06 single points in our DFT code, with a search for lower electronic states (95 atoms): 67 s on one H100.", "r²SCAN+rVV10 single points in our DFT code, with a search for lower electronic states and Berry phases (95 atoms): 1,789 s on 8 vCPUs (AMD EPYC 9755).", "r²SCAN single points in our DFT code, with a search for lower electronic states and Berry phases (95 atoms): 2,573 s on 8 vCPUs (AMD EPYC 9755).", "PBEsol single points in our DFT code, with a search for lower electronic states and Berry phases (95 atoms): 510 s on 8 vCPUs (AMD EPYC 9755).", "LDA single points in our DFT code, with a search for lower electronic states and Berry phases (95 atoms): 433 s on 8 vCPUs (AMD EPYC 9755)."]}